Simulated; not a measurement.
{"formula": "ZnGa4Al2", "space_group": "P2_1/m", "property": "orbital make-up of the electronic states", "method": {"name": "r²SCAN, with Löwdin's projections of the states", "program": "our DFT code", "known_error": "In our tests on 61 crystals, our DFT code and VASP agreed within 0.05 eV on a centre and 1 point on a share nine times in ten, but another choice of orbitals often changes a share by 10 to 60% of itself, and typically moves a centre by 0.1 eV, or by 0.3 for an early metal's d and 0.7 for a metal's p."}, "notes": ["Our DFT code projects the states on free atoms' orbitals, made orthogonal by Löwdin's method, and our own script averages over energy, so counts and shares are approximate.", "A shell's centre is the mean energy of the middle 80% of its filled states, over all its element's atoms, and its marks are the means around their 10% and 90% points. Its count includes its share of the bonds, so a formally empty shell has one too.", "In our tests against measurement (in arXiv:1505.05245 and arXiv:2007.11150), r²SCAN put the d states of Zn and Cd 1.6 to 3.2 eV too high.", "Energies are from the Fermi level, and states are counted down to −17 eV. A shell may have gaps between its marks, so its centre is a mean and needn't be a level. Weight in a distant band can pull a mark far out, and the centre too.", "Densities of states are of both spins, and are converged to about 5%, except beside narrow peaks and in dips. Those at the Fermi level are averaged over about 0.1 eV, so beside a steep edge they take in its tail.", "The rest of the states lies in shells that aren't named, such as most elements' outer s, or in no orbital, as between the atoms. Most metals' empty p shells aren't projected on, so their neighbours' counts and shares take in part of that weight."], "caution": "The crystal's structure or ground state is in some doubt; see the notes after the results.", "structure": {"cell": {"a": 6.456, "b": 5.085, "c": 7.706, "beta": 103.6}, "sites": [["Zn", "2e", 0.1673, 0.25, 0.1941], ["Ga", "2e", 0.1062, 0.25, 0.8578], ["Ga", "2e", 0.1261, 0.25, 0.5083], ["Ga", "4f", 0.4441, -0.0028, 0.7449], ["Al", "2e", 0.7466, 0.25, 0.5946], ["Al", "2e", 0.7474, 0.25, 0.0041]], "relaxed_in": "r²SCAN", "starting_structure": "a calculated one from the Alexandria database"}, "values": {"filled_shells": {"Zn 3d": {"electrons_per_atom": 9.9, "centre_eV": -7.78, "lower_mark_eV": -8.1, "upper_mark_eV": -7.4}, "Ga 4s": {"electrons_per_atom": 1.2, "centre_eV": -6.01, "lower_mark_eV": -10.4, "upper_mark_eV": -1.2}, "Ga 4p": {"electrons_per_atom": 2.1, "centre_eV": -4.15, "lower_mark_eV": -9.0, "upper_mark_eV": -0.8}, "Al 3p": {"electrons_per_atom": 2.0, "centre_eV": -4.29, "lower_mark_eV": -9.4, "upper_mark_eV": -0.8}}, "states_at_the_fermi_level_per_eV_per_atom": 0.35, "mean_states_per_eV_per_atom_in_ranges_from_the_fermi_level": {"−1.5 to 0 eV": 0.34, "−0.3 to 0 eV": 0.34, "0 to 0.3 eV": 0.35, "0 to 1.5 eV": 0.36}, "shares_at_the_fermi_level_percent": {"Ga 4p": 47, "Al 3p": 18, "Ga 4s": 17, "Zn 3d": 1, "the rest": 17}, "states_at_the_fermi_level_per_eV_per_atom_of_its_element": {"Zn 3d": 0.013, "Ga 4s": 0.11, "Ga 4p": 0.28, "Al 3p": 0.22}}, "ground_state": {"method": "r²SCAN", "program": "our DFT code", "energy_above_hull_meV_per_atom": 121, "magnetic_order": "none"}, "notes_on_the_results": {"notes": ["Within 1.5 eV of the Fermi level the density of states, per eV and atom and averaged over about 0.1 eV, is highest (0.38) at +1.05 eV. Within 1.5 eV of the Fermi level it is lowest (0.33) at −0.10 eV.", "The remaining notes are on the crystal's structure and ground state.", "The crystal's relaxation moved far from the starting structure."]}, "run_times": {"this_property": ["Our DFT code, r²SCAN single point with density of states (14 atoms, 210 k-points, 1,287-point k-mesh for the density of states): 40 s on 16 vCPUs (AMD EPYC)."]}}